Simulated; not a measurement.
{"title": "The residual resistivity of Mo2N (fcc metal with ordered N in half of its octahedral holes) with H on sites of N, 6.2 for each 100 of all its sites, which is 19% of its N sites", "composition, at.%": {"Mo": 66.7, "N": 27.1, "H": 6.2}, "the perfect crystal": "Mo2N (fcc metal with ordered N in half of its octahedral holes), I4_1/amd (141)", "series": ["The residual resistivity of Mo2N (fcc metal with ordered N in half of its octahedral holes) with H on sites of N", "The residual resistivity of Mo2N (fcc metal with ordered N in half of its octahedral holes) with defects, about 6 for each 100 of all the crystal's sites", "The residual resistivity of nitrides with H on sites of N, about 6 for each 100 of all the crystal's sites"], "method": "The Kubo–Greenwood formula, summed by our own script on the levels and velocities of plane-wave PAW DFT in VASP 6.6.1, in r²SCAN, PBEsol and LDA, all on structures that PBEsol relaxed at 520 eV on 2×2×2 k-points. Each method has one self-consistent run on each cell, on 8 other inequivalent k-points, at 400 eV, with a Gaussian smearing of 0.1 eV and the PBE PAW datasets H, N and Mo. The runs have no spin, and no moments were tried. A periodic cell conducts perfectly by itself, so each one's conductivity, as a mean over directions, was summed with an added scattering rate η of 0.1 to 0.5 eV (a Lorentzian's half width), and fitted to 1/(ρ + aη) + cη. The result is the cells' mean ρ, and the extrapolation is our own. The atoms are at rest, so it leaves out phonons, as well as grain boundaries, surfaces, spin–orbit coupling and localisation beyond the cell.", "structures found by": "Three supercells of different shapes each had 128 Mo and 64 N sites. In each, 12 random N atoms were replaced by H. Each cell was shaken and relaxed on the learned potential PET-MAD, and PBEsol then relaxed its atoms and its cell. The disorder is frozen in, and wasn't annealed. We didn't calculate whether the crystal would hold so much, or would hold it in this form, so a real film may instead have other defects, clusters or a second phase.", "our tests": "We compared about 680 of our results with about 3 defects for each 100 sites, in PBEsol, with the dilute limit by another method and program, which they needn't match exactly. In hosts with ample carriers, about 530 defects with no spin gave a median of 0.99 times that limit, with four fifths between 0.78 and 1.22 times, and all between 0.3 and 2.5. Another 70 weak scatterers, whose limit is under 5 µΩ·cm, gave 0.8 to 2.3 times, and 34 that were run with spin 0.2 to 1.9. In semimetals and other hosts with few carriers, 46 gave 0.1 to 3.3 times. That leaves out the cases that we call unresolved and ten whose guests lay in another place, and no larger amount was compared. The functionals share these errors, so their spread is no bound on them.", "lab check": "This method narrowly passed its lab check on crystals. r²SCAN (or PBEsol, for three with moments) was off by a factor of 1.32 on average, where our limit for passing is 1.35, against the measured residual resistivities of 21 crystals with 2 to 26% of vacancies or solutes. It gave 0.6 to 1.3 times the measured value, but 3.5 times for one nitride whose perfect crystal is unstable. It put in the right order all ten pairs that differ only in amount, and whose measured values differ by over 20%. None had interstitials or exchanged atoms, and none was of NiAl, TiN, Ru, Mo, Rh or Ir.", "doubts": ["Some of these results are doubtful; see the notes after them."], "results": {"r²SCAN": {"the residual resistivity, in µΩ·cm": 57.5, "the same from each cell alone, µΩ·cm": [59.0, 56.2, 57.2], "the same from η of 0.2 to 0.6 eV, µΩ·cm": 62.6, "the same for the perfect crystal, which should give zero, µΩ·cm": 6.6, "states at the Fermi level, per eV and atom": 0.5, "the perfect crystal's states there": 0.51}, "PBEsol": {"the residual resistivity, in µΩ·cm": 55.9, "the same from each cell alone, µΩ·cm": [57.9, 54.2, 55.6], "the same from η of 0.2 to 0.6 eV, µΩ·cm": 61.1, "the same for the perfect crystal, which should give zero, µΩ·cm": 7.0, "states at the Fermi level, per eV and atom": 0.53, "the perfect crystal's states there": 0.54}, "LDA": {"the residual resistivity, in µΩ·cm": 55.8, "the same from each cell alone, µΩ·cm": [57.9, 54.1, 55.4], "the same from η of 0.2 to 0.6 eV, µΩ·cm": 61.0, "the same for the perfect crystal, which should give zero, µΩ·cm": 7.0, "states at the Fermi level, per eV and atom": 0.53, "the perfect crystal's states there": 0.54}}, "the methods' range, as % of their mean": 3, "the resistivity over the number of defects for each 100 of all the sites, µΩ·cm": {"r²SCAN": 9.2, "PBEsol": 8.9, "LDA": 8.9}, "each element's rough share of the states at the Fermi level within the atoms' spheres, in r²SCAN, %": {"Mo": 96, "N": 4, "H": 0}, "the relaxed cells, in PBEsol": {"density, g/cm³": 9.69, "the perfect crystal's density, g/cm³": 9.58, "swelling over the perfect crystal with as many sites, % by volume (unsure by 0.5 points or more)": -2.3, "the largest principal strain of any cell against the perfect crystal, at equal volumes, % (unsure by up to 2 points)": 1.8, "rms move of the atoms from their sites, Å": 0.07, "shortest and typical distance from an atom of the first element to the nearest of the second, Å": {"H–H": [2.79, 3.92], "H–N": [2.86, 2.89], "H–Mo": [1.95, 1.97], "N–N": [2.75, 2.83], "N–Mo": [2.05, 2.09], "Mo–Mo": [2.66, 2.74]}}, "the first cell": {"vectors, Å": [[-6.277, -10.467, -3.987], [10.469, -6.287, -3.979], [2.1, -6.278, 11.942]], "atoms, Å": [["H", 2.14, -18.85, 3.93], ["H", 4.15, -16.81, 0.02], ["H", 6.28, -16.73, 5.98], ["H", -0.01, -12.6, -0.01], ["H", 2.1, -8.37, -1.99], ["H", 2.09, -12.56, 5.96], ["H", 0.0, -6.29, 1.99], ["H", 8.38, -12.53, 7.95], ["H", 10.48, -10.42, 4.04], ["H", 4.16, -18.84, 1.96], ["H", -2.07, -16.75, 5.96], ["H", 0.05, -16.73, -0.01], ["N", 2.07, -14.67, -3.97], ["N", 2.1, -12.53, -2.06], ["N", 2.13, -16.73, 5.99], ["N", 4.17, -14.7, 2.03], ["N", 6.26, -14.65, -3.94], ["N", 6.3, -12.58, -2.0], ["N", 6.26, -18.85, 3.97], ["N", -4.18, -12.56, 0.04], ["N", 6.28, -16.77, -2.04], ["N", -2.1, -10.48, -3.92], ["N", -2.03, -8.37, -2.03], ["N", -2.09, -14.66, 3.91], ["N", -2.13, -12.58, 5.98], ["N", 0.02, -10.44, 2.01], ["N", 2.09, -10.49, -3.96], ["N", 2.09, -14.7, 3.91], ["N", 4.14, -12.6, 0.02], ["N", 4.17, -10.47, 2.03], ["N", 6.28, -10.43, -3.92], ["N", 6.23, -8.38, -1.96], ["N", 6.28, -14.66, 3.92], ["N", 6.26, -12.6, 5.96], ["N", 8.39, -12.55, 0.06], ["N", 8.4, -10.47, 1.95], ["N", -2.12, -10.47, 3.94], ["N", 8.36, -14.65, 2.0], ["N", 0.01, -8.4, 0.02], ["N", 0.03, -12.57, 8.01], ["N", -0.01, -10.47, 9.95], ["N", 2.09, -10.49, 3.92], ["N", 2.11, -8.38, 5.99], ["N", 4.19, -8.36, 0.06], ["N", 4.16, -6.29, 1.95], ["N", 4.23, -12.58, 7.94], ["N", 2.09, -4.21, -2.0], ["N", 6.33, -10.44, 4.0], ["N", 6.32, -8.37, 5.97], ["N", 8.39, -8.36, 0.09], ["N", 2.1, -16.76, -2.07], ["N", 6.28, -4.18, -1.92], ["N", 0.02, -4.19, -0.06], ["N", -0.01, -2.11, 1.89], ["N", 0.01, -8.33, 7.97], ["N", 10.5, -12.53, 5.99], ["N", 2.12, -6.27, 4.01], ["N", 2.11, -4.19, 5.92], ["N", 4.21, -4.19, -0.01], ["N", -2.08, -12.54, -2.06], ["N", 4.25, -8.36, 7.9], ["N", 0.01, -14.65, 2.04], ["N", 10.44, -6.29, -3.96], ["N", 4.2, -14.63, -6.0], ["Mo", 2.08, -14.66, -1.86], ["Mo", 4.17, -14.65, -3.89], ["Mo", 4.19, -14.7, -0.06], ["Mo", 2.09, -14.7, 1.78], ["Mo", 2.1, -18.83, 5.92], ["Mo", 4.21, -18.83, 3.99], ["Mo", 2.13, -12.57, -4.15], ["Mo", 0.01, -12.55, -1.99], ["Mo", 4.2, -16.76, 2.03], ["Mo", 6.23, -16.77, 0.05], ["Mo", 6.31, -16.76, 4.01], ["Mo", 4.24, -16.76, 5.89], ["Mo", 6.24, -14.67, -1.85], ["Mo", -2.1, -8.36, 0.07], ["Mo", -2.07, -8.38, 3.87], ["Mo", 6.27, -14.66, 1.82], ["Mo", 4.2, -12.53, -5.89], ["Mo", -2.09, -12.52, 8.06], ["Mo", 6.27, -12.56, -4.11], ["Mo", 4.19, -12.59, -2.06], ["Mo", -4.23, -12.57, 2.16], ["Mo", -2.07, -12.57, 0.04], ["Mo", -2.12, -12.56, 3.89], ["Mo", 6.21, -18.86, 1.88], ["Mo", -2.07, -10.46, -1.82], ["Mo", 0.0, -10.43, -3.85], ["Mo", 0.01, -10.5, -0.07], ["Mo", -2.08, -10.51, 1.86], ["Mo", -2.08, -14.68, 6.02], ["Mo", 0.01, -14.67, 4.17], ["Mo", 0.02, -14.66, 7.8], ["Mo", -4.16, -8.35, -2.06], ["Mo", 0.0, -12.55, 1.95], ["Mo", 2.05, -12.57, 0.04], ["Mo", 2.09, -12.57, 3.99], ["Mo", 0.03, -12.56, 5.92], ["Mo", 2.09, -10.43, -1.88], ["Mo", 4.18, -10.47, -4.0], ["Mo", 4.18, -10.47, -0.07], ["Mo", 2.09, -10.53, 1.82], ["Mo", 2.1, -14.62, 6.01], ["Mo", 4.19, -14.65, 4.13], ["Mo", 2.09, -8.39, -3.96], ["Mo", 0.06, -8.38, -2.08], ["Mo", 4.22, -12.57, 2.11], ["Mo", 6.28, -12.57, 0.09], ["Mo", 6.29, -12.56, 3.86], ["Mo", 4.14, -12.58, 5.86], ["Mo", 6.29, -10.47, -1.84], ["Mo", 8.38, -10.5, -3.87], ["Mo", 8.36, -10.47, -0.16], ["Mo", 6.29, -10.48, 1.89], ["Mo", 6.3, -14.69, 6.02], ["Mo", 8.38, -14.7, 4.1], ["Mo", 6.28, -8.34, -4.05], ["Mo", 4.15, -8.36, -2.03], ["Mo", 8.37, -12.56, 2.17], ["Mo", 0.01, -6.29, 3.95], ["Mo", 10.47, -12.5, 3.9], ["Mo", 8.38, -12.59, 6.0], ["Mo", -2.07, -10.46, 6.04], ["Mo", 0.0, -10.46, 4.12], ["Mo", 0.0, -10.46, 7.84], ["Mo", 8.36, -16.76, 5.92], ["Mo", 0.0, -8.32, 2.09], ["Mo", 2.09, -8.37, -0.02], ["Mo", 2.07, -8.38, 3.9], ["Mo", 0.0, -8.4, 5.87], ["Mo", -2.13, -6.28, -1.84], ["Mo", 2.11, -12.56, 7.92], ["Mo", 0.0, -6.29, 0.03], ["Mo", 8.41, -12.57, -2.04], ["Mo", 2.09, -10.49, 6.01], ["Mo", 4.2, -10.49, 4.12], ["Mo", 4.19, -10.47, 7.86], ["Mo", 2.1, -10.42, 9.8], ["Mo", 4.23, -8.38, 2.16], ["Mo", 6.3, -8.4, 0.13], ["Mo", 6.29, -8.34, 3.89], ["Mo", 4.2, -8.36, 5.81], ["Mo", 2.1, -6.32, -1.91], ["Mo", 6.32, -12.56, 8.04], ["Mo", 4.15, -6.28, -0.17], ["Mo", 2.05, -6.28, 1.92], ["Mo", 6.35, -10.48, 6.1], ["Mo", 8.43, -10.46, 4.05], ["Mo", 8.4, -10.46, 7.94], ["Mo", 4.2, -4.19, -2.14], ["Mo", 8.41, -8.37, 2.18], ["Mo", 10.46, -8.37, 0.01], ["Mo", 4.19, -18.85, -0.03], ["Mo", 2.1, -18.8, 1.94], ["Mo", 6.28, -6.29, -2.01], ["Mo", 10.43, -12.58, 8.06], ["Mo", 8.39, -6.28, -0.19], ["Mo", 6.27, -6.29, 2.0], ["Mo", 10.46, -10.47, 6.01], ["Mo", -4.19, -14.65, 4.04], ["Mo", 6.32, -20.94, 3.84], ["Mo", 2.1, -14.67, -6.09], ["Mo", 0.02, -4.22, 2.03], ["Mo", 2.11, -4.21, 0.12], ["Mo", 2.09, -4.19, 3.81], ["Mo", 10.49, -10.5, 2.04], ["Mo", 10.47, -14.66, 6.08], ["Mo", 2.11, -8.35, 8.09], ["Mo", 0.03, -2.09, -0.18], ["Mo", 8.38, -8.35, -2.02], ["Mo", 2.08, -6.28, 6.12], ["Mo", 4.24, -6.28, 4.03], ["Mo", -2.09, -16.74, 4.0], ["Mo", 2.14, -6.27, 9.88], ["Mo", 4.22, -4.18, 2.11], ["Mo", 0.01, -14.65, -3.8], ["Mo", 0.0, -14.66, -0.04], ["Mo", -2.08, -14.65, 1.8], ["Mo", 4.19, -8.36, 9.99], ["Mo", 6.35, -8.36, 8.05], ["Mo", -2.11, -12.57, -4.17], ["Mo", -4.19, -12.58, -2.06], ["Mo", 0.01, -16.75, 1.97], ["Mo", 2.1, -16.76, 0.02], ["Mo", 2.13, -16.8, 3.9], ["Mo", 0.01, -16.75, 5.93], ["Mo", 4.19, -16.75, -5.85], ["Mo", -4.18, -10.47, -4.02], ["Mo", -4.18, -10.47, -0.15], ["Mo", 4.19, -16.74, -2.0]]}, "notes_on_the_results": {"doubts": ["The perfect crystal should give zero, but gives 6.6 µΩ·cm in r²SCAN, 7.0 µΩ·cm in PBEsol and 7.0 µΩ·cm in LDA, as the fit can take low transitions between a crystal's own bands for scattering, and a distorted host may truly scatter. This value may be too high by about as much.", "Even with no defects, the shaken crystal's atoms ended 0.11 Å (rms) from the sites that another functional gave, so the host is unstable, or its structure depends on the functional. Its own distortion is in these values and in the perfect crystal's.", "Even the perfect crystal changed its shape by 3% as it relaxed, from the one that another functional gave, and so may no longer have the named structure."]}, "run_times": ["relaxations with the learned potential PET-MAD, and not DFT, 4 runs (192 atoms): 22 to 38 s each on 4 vCPUs (AMD EPYC).", "PBEsol relaxation, in VASP, 4 runs (192 atoms): 1,771 to 2,927 s each on 32 vCPUs (AMD EPYC, Intel Xeon).", "r²SCAN single point with optical matrix elements, in VASP, 6 runs (192 atoms): 1,246 to 2,184 s each on 32 vCPUs (AMD EPYC, Intel Xeon).", "PBEsol single point with optical matrix elements, in VASP, 6 runs (192 atoms): 1,218 to 1,611 s each on 32 vCPUs (AMD EPYC, Intel Xeon).", "LDA single point with optical matrix elements, in VASP, 6 runs (192 atoms): 1,023 to 1,733 s each on 32 vCPUs (AMD EPYC, Intel Xeon)."]}